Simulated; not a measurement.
{"material": "amorphous ScTaO₄ on monolayer MoS₂", "family": "amorphous insulators on monolayer channels", "design": {"channel": "MoS2", "host": "Ta", "guest": "Sc", "share": 0.5, "nitrogen": 0}, "what": "one cell of amorphous ScTaO₄", "formula": "Sc17Ta17O68", "method": "Quenched from the melt with the learned potential PET-MAD, which also gave the vibrations, and relaxed with its cell in r²SCAN (our DFT code). The gap with vibrations is from one snapshot, so its difference from the gap at rest is noisy. A gap is at Γ. It passes over one filled level for every 20 anions, and up to as many empty ones that are spread over fewer than ten atoms. The optical permittivity is from r²SCAN in VASP.", "check_against_measurements": {"summary": "This method failed its check, against 20 barriers for holes by photoemission on MoS₂ and WS₂ of one or more layers. A change of insulator was 1.31 eV off (root mean square), where 0.5 was allowed and predicting no change gives 1.28. The values were 1.0 eV off, and the worst, one each of TiO₂ and ZnO, 2.5 eV. Three changes of channel on silica were 0.95 eV off, against 0.57. Six conduction edges by internal photoemission were from 0.4 eV too low to 1.4 eV too high. These figures are from before hydrogen was tethered to the anions in the melt. The channel's gap, which the barrier for electrons subtracts, is unchecked, as are the density, the permittivity and the bonds.", "properties": {}}, "caveats": ["By our own rule, a cell is partly crystallised if its cations' strongest Bragg peak is over half a perfect crystal's. Glassy ones have 0.15 to 0.4 of it, and some lie between.", "The hybrid's gaps of these glasses can miss those of real films by about 2 eV either way. Silica's is 9.9 eV against a measured 8.9 (Afanas'ev and Stesmans, 2000)."], "quench_ps": 14.1, "partly_crystallised": false, "density_g_cm3": 5.504, "optical_permittivity_zz": 3.745, "gap_ev": {"r2scan": 4.109, "hse06": 5.204, "dielectric_dependent_pbe0": 6.135, "dielectric_dependent_pbe0_with_vibrations": 5.966}, "cations": {"Sc": {"anions_around": 5.588, "median_bond_angstrom": 2.089}, "Ta": {"anions_around": 5.235, "median_bond_angstrom": 1.957}}, "largest_force_left_ev_angstrom": 0.029, "structure_from_learned_potential": {"lattice_angstrom": [[11.367, 0.0, 0.0], [0.0, 11.367, 0.0], [0.0, 0.0, 11.367]], "sites_fractional": [["O", 0.0973, 0.3115, 0.0047], ["O", 0.8806, 0.3393, 0.3819], ["O", 0.5333, 0.8657, 0.1737], ["O", 0.1623, 0.8134, 0.9066], ["Ta", 0.4558, 0.1431, 0.4845], ["O", 0.69, 0.8814, 0.7731], ["O", 0.3065, 0.1515, 0.5537], ["O", 0.04, 0.5679, 0.0269], ["O", 0.9287, 0.8453, 0.8327], ["Ta", 0.1249, 0.922, 0.0447], ["Sc", 0.6815, 0.4106, 0.0986], ["Sc", 0.3599, 0.4316, 0.5354], ["O", 0.0221, 0.2405, 0.583], ["O", 0.7295, 0.4036, 0.9303], ["Sc", 0.0481, 0.0518, 0.3297], ["O", 0.836, 0.4903, 0.1649], ["O", 0.1004, 0.6337, 0.7717], ["Sc", 0.3006, 0.9389, 0.2808], ["Ta", 0.6371, 0.7253, 0.1391], ["O", 0.686, 0.1526, 0.8365], ["O", 0.4506, 0.9952, 0.4072], ["O", 0.4967, 0.0591, 0.0161], ["O", 0.1451, 0.6642, 0.2381], ["O", 0.6125, 0.7193, 0.3119], ["Sc", 0.5895, 0.8994, 0.353], ["O", 0.3651, 0.0506, 0.7429], ["Sc", 0.9523, 0.6237, 0.523], ["Ta", 0.6596, 0.5611, 0.6164], ["O", 0.9212, 0.5993, 0.3501], ["O", 0.6972, 0.4012, 0.6801], ["O", 0.3801, 0.5442, 0.2969], ["O", 0.9435, 0.4033, 0.7896], ["O", 0.6663, 0.029, 0.2701], ["O", 0.8666, 0.6213, 0.8926], ["Ta", 0.101, 0.8695, 0.5411], ["Sc", 0.6125, 0.2475, 0.7068], ["O", 0.4178, 0.8632, 0.8641], ["Sc", 0.7985, 0.011, 0.8522], ["Ta", 0.808, 0.4705, 0.3275], ["Ta", 0.3397, 0.2056, 0.7252], ["Ta", 0.769, 0.8569, 0.6209], ["O", 0.6387, 0.5891, 0.7871], ["Sc", 0.0548, 0.3629, 0.4058], ["O", 0.2538, 0.4562, 0.6841], ["O", 0.828, 0.0167, 0.6594], ["Ta", 0.2547, 0.6505, 0.355], ["Ta", 0.4565, 0.9049, 0.0209], ["Sc", 0.9649, 0.643, 0.1731], ["Ta", 0.2817, 0.2587, 0.3], ["O", 0.1897, 0.9462, 0.4295], ["O", 0.5814, 0.7761, 0.9825], ["O", 0.0437, 0.4782, 0.5452], ["O", 0.4398, 0.2706, 0.3773], ["O", 0.01, 0.7895, 0.0588], ["O", 0.2918, 0.6061, 0.523], ["O", 0.1844, 0.2406, 0.7751], ["O", 0.5928, 0.1343, 0.571], ["O", 0.4666, 0.2493, 0.8284], ["O", 0.7092, 0.9044, 0.4821], ["O", 0.2872, 0.3463, 0.1648], ["O", 0.1296, 0.9458, 0.2133], ["O", 0.6371, 0.7334, 0.6178], ["Ta", 0.2515, 0.6305, 0.689], ["Sc", 0.257, 0.9211, 0.7955], ["O", 0.5168, 0.5217, 0.5285], ["Ta", 0.8068, 0.4887, 0.8155], ["O", 0.1093, 0.991, 0.6798], ["O", 0.9084, 0.0889, 0.2403], ["O", 0.7131, 0.2289, 0.1039], ["O", 0.0789, 0.438, 0.2385], ["O", 0.7243, 0.5575, 0.4537], ["O", 0.9508, 0.1279, 0.807], ["O", 0.2117, 0.0316, 0.9327], ["O", 0.5182, 0.3516, 0.0569], ["O", 0.4478, 0.2992, 0.6183], ["O", 0.2201, 0.8035, 0.6503], ["O", 0.012, 0.0359, 0.022], ["O", 0.5743, 0.5725, 0.1255], ["O", 0.7958, 0.7263, 0.1454], ["O", 0.9268, 0.7991, 0.5823], ["Sc", 0.5598, 0.75, 0.7995], ["Ta", 0.9815, 0.0938, 0.6456], ["O", 0.9868, 0.0038, 0.4924], ["O", 0.1066, 0.7202, 0.4637], ["O", 0.1217, 0.209, 0.3328], ["O", 0.7633, 0.9906, 0.0258], ["Sc", 0.0878, 0.161, 0.9198], ["O", 0.309, 0.8909, 0.0968], ["Sc", 0.5739, 0.2072, 0.9683], ["Sc", 0.0809, 0.3808, 0.6888], ["Ta", 0.0069, 0.7217, 0.8958], ["Sc", 0.412, 0.4715, 0.1178], ["O", 0.648, 0.4255, 0.2866], ["O", 0.3468, 0.7789, 0.3438], ["O", 0.8297, 0.5834, 0.6529], ["O", 0.3182, 0.1091, 0.2498], ["Sc", 0.5554, 0.5591, 0.3563], ["O", 0.2378, 0.3763, 0.425], ["O", 0.3907, 0.66, 0.7576], ["Ta", 0.1385, 0.4467, 0.0838], ["Ta", 0.7687, 0.0838, 0.159], ["O", 0.2785, 0.52, 0.0268]]}, "structure_after_r2scan": {"lattice_angstrom": [[11.07, -0.11, 0.001], [-0.11, 11.648, -0.174], [0.001, -0.174, 11.535]], "sites_fractional": [["O", 0.0927, 0.2943, 0.027], ["O", 0.8731, 0.3502, 0.3779], ["O", 0.5251, 0.8571, 0.1716], ["O", 0.1543, 0.8262, 0.8877], ["Ta", 0.4611, 0.1282, 0.4807], ["O", 0.6769, 0.8969, 0.766], ["O", 0.3123, 0.1394, 0.5534], ["O", 0.0359, 0.5394, 0.0509], ["O", 0.908, 0.8499, 0.8076], ["Ta", 0.1232, 0.9237, 0.0356], ["Sc", 0.686, 0.4082, 0.0987], ["Sc", 0.3588, 0.4363, 0.5504], ["O", 0.0191, 0.2429, 0.5852], ["O", 0.7294, 0.4092, 0.9316], ["Sc", 0.0552, 0.0458, 0.327], ["O", 0.8355, 0.4927, 0.167], ["O", 0.088, 0.6504, 0.753], ["Sc", 0.2996, 0.9231, 0.2721], ["Ta", 0.6311, 0.7191, 0.132], ["O", 0.688, 0.1623, 0.8349], ["O", 0.4565, 0.9836, 0.4019], ["O", 0.5027, 0.0577, 0.0238], ["O", 0.1409, 0.6711, 0.2354], ["O", 0.6127, 0.7177, 0.3044], ["Sc", 0.5976, 0.8964, 0.3425], ["O", 0.3736, 0.0535, 0.7411], ["Sc", 0.9482, 0.6229, 0.5217], ["Ta", 0.6664, 0.5641, 0.6263], ["O", 0.9223, 0.6076, 0.3451], ["O", 0.6997, 0.4085, 0.6878], ["O", 0.3782, 0.5425, 0.3032], ["O", 0.9471, 0.4082, 0.795], ["O", 0.6691, 0.0266, 0.2602], ["O", 0.8739, 0.6239, 0.9011], ["Ta", 0.0987, 0.8696, 0.5374], ["Sc", 0.6135, 0.2554, 0.7101], ["O", 0.4203, 0.8692, 0.8627], ["Sc", 0.7934, 0.0235, 0.8453], ["Ta", 0.8072, 0.481, 0.3273], ["Ta", 0.3421, 0.2037, 0.7227], ["Ta", 0.766, 0.8636, 0.6214], ["O", 0.6415, 0.5964, 0.792], ["Sc", 0.0514, 0.3559, 0.4158], ["O", 0.2473, 0.4728, 0.6897], ["O", 0.8272, 0.0223, 0.6547], ["Ta", 0.2462, 0.6477, 0.3535], ["Ta", 0.4612, 0.9061, 0.0188], ["Sc", 0.9628, 0.6469, 0.164], ["Ta", 0.2819, 0.2473, 0.3138], ["O", 0.1852, 0.9315, 0.418], ["O", 0.5833, 0.7796, 0.9794], ["O", 0.0388, 0.4782, 0.5464], ["O", 0.4495, 0.2486, 0.3762], ["O", 0.0106, 0.7846, 0.0381], ["O", 0.2923, 0.6041, 0.5203], ["O", 0.1858, 0.2436, 0.7739], ["O", 0.5936, 0.1393, 0.5768], ["O", 0.4677, 0.2496, 0.8305], ["O", 0.7017, 0.9023, 0.4848], ["O", 0.2949, 0.3283, 0.181], ["O", 0.1234, 0.9371, 0.2024], ["O", 0.6451, 0.7318, 0.6237], ["Ta", 0.2482, 0.6427, 0.6781], ["Sc", 0.2624, 0.9287, 0.788], ["O", 0.5216, 0.5216, 0.5366], ["Ta", 0.8093, 0.4921, 0.8213], ["O", 0.1131, 0.9924, 0.6732], ["O", 0.915, 0.0844, 0.234], ["O", 0.7208, 0.2306, 0.1044], ["O", 0.0994, 0.4369, 0.2664], ["O", 0.7356, 0.565, 0.4644], ["O", 0.9557, 0.1264, 0.8035], ["O", 0.2162, 0.0337, 0.931], ["O", 0.5209, 0.3429, 0.0619], ["O", 0.4422, 0.3054, 0.6258], ["O", 0.2245, 0.8115, 0.6422], ["O", 0.0086, 0.0328, 0.0139], ["O", 0.5732, 0.5693, 0.1083], ["O", 0.7934, 0.7282, 0.1389], ["O", 0.9245, 0.8018, 0.573], ["Sc", 0.5596, 0.7562, 0.7991], ["Ta", 0.9853, 0.0961, 0.6418], ["O", 0.9899, 0.006, 0.4909], ["O", 0.1073, 0.7152, 0.467], ["O", 0.1126, 0.2063, 0.3413], ["O", 0.7607, 0.9995, 0.0157], ["Sc", 0.0915, 0.1595, 0.9212], ["O", 0.3064, 0.89, 0.0874], ["Sc", 0.5723, 0.2046, 0.9691], ["Sc", 0.0807, 0.3849, 0.6878], ["Ta", 0.9964, 0.7391, 0.8714], ["Sc", 0.4168, 0.4587, 0.134], ["O", 0.6378, 0.4463, 0.2866], ["O", 0.3454, 0.7713, 0.3448], ["O", 0.8389, 0.5849, 0.6637], ["O", 0.2994, 0.0933, 0.2708], ["Sc", 0.5514, 0.5715, 0.3705], ["O", 0.2446, 0.3563, 0.4448], ["O", 0.3916, 0.6721, 0.7475], ["Ta", 0.1374, 0.4301, 0.1056], ["Ta", 0.7727, 0.0864, 0.1524], ["O", 0.2786, 0.5013, 0.0477]]}, "run_times": ["r²SCAN and HSE06 on the channel in our DFT code, 2 runs (3 to 12 atoms): 8 to 30 s each on 16 vCPUs (AMD EPYC, Intel Xeon).", "melt, quench and vibrations of the glass with PET-MAD, 6 runs (102 atoms): 1,487 to 1,581 s each on 4 vCPUs (AMD EPYC).", "r²SCAN relaxation of the glass in our DFT code, 6 runs (102 atoms): 207 to 460 s each on 16 vCPUs (AMD EPYC).", "levels of the glass in our DFT code, once with HSE06 and twice with dielectric-dependent PBE0, 6 runs (102 atoms): 228 to 411 s each on 16 vCPUs (AMD EPYC).", "melt and quench of the film with PET-MAD, 16 runs (126 atoms): 1,460 to 3,200 s each on 4 vCPUs (AMD EPYC).", "relaxation of the sheet on the film with PET-MAD and D3, 16 runs (162 atoms): 313 to 910 s each on 4 vCPUs (AMD EPYC).", "r²SCAN+rVV10 relaxation of the stack in our DFT code, 15 runs (162 atoms): 59 to 222 s each on 16 vCPUs (AMD EPYC, Intel Xeon).", "r²SCAN+rVV10 relaxation of the stack in our DFT code, with no result as it stopped with an error, 2 runs: 212 to 232 s each on 16 vCPUs (Intel Xeon)."]}